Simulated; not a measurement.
{"title": "Ga dissolved in Ta₂C", "series": ["Ga in conducting carbides, between the sites", "Ga in conducting carbides, on a metal's site", "Ga in conducting carbides, on a non-metal's site", "Guests in Ta₂C, between the sites", "Guests in Ta₂C, on the C site", "Guests in Ta₂C, on the Ta site"], "method": "Plane-wave PAW DFT in our DFT code, in a neutral periodic cell of the ideal crystal, of fixed size, at 0 K, with no zero-point energy or spin–orbit coupling. The learned potentials PET-MAD-S 1.6 and PET-OMat-S 1.0 proposed starting structures, and give none of the values. r²SCAN relaxed them with quicker settings: a 2×2×2 k-mesh, a smearing of 0.2 eV, coarser grids, larger cores for a host's late metals, and plane waves that fade out around 390 eV. r²SCAN's energies are single points at those structures, on a 6×6×6 mesh (interpolated from a coarser one) with that cutoff at 390 eV and a search for lower electronic and magnetic states, and are extrapolated from a smearing of 0.1 eV to none. PBEsol, RPBE and optB86b-vdW gave single points on the coarse mesh, with spin only where r²SCAN has moments and with those structures stretched to each one's own lattice, and take r²SCAN's correction for the mesh. Tantalum has 13 valence electrons.", "definitions": "A solution energy is that of putting one guest atom in the crystal, and is positive where that costs energy. The guest comes from orthorhombic (α) Ga. A removed host atom goes to a reservoir at either of two limits. Each is where the host meets that pure element (body-centred cubic Ta; diamond) or, if that comes first, where the other element's vacancies cost nothing. Each method has its own limits, which are named as in r²SCAN. These are outer bounds, which ignore antisites, the host's other compounds and any that the guest would form. A relaxation volume is by how much the defect would swell the crystal at a fixed shape (which the bulk modulus also assumes), from the cell's pressure. The strain energy is roughly what that swelling would take off the solution energy, and hasn't been taken off. A route's highest saddle includes the making of any vacancy, and so is its activation energy in equilibrium, along its easiest direction. Routes and sites that aren't listed aren't compared, and may be lower.", "known_errors": "These solution energies haven't been checked against measurements. Interstitials' barriers in compounds haven't been checked against measurements. In compounds, activation energies were on average 51% off the measured ones, and 9 of 10 were too high. That misses our mark for the values. In tests, a final mesh 1.6 times as dense moved 9 solution energies by 0.03 eV on average (0.9% of their size, and 0.06 eV at most). Cells of twice the size moved 15 solution energies by 0.05 eV on average (1.4% of their size, and 0.19 eV at most). VASP in our DFT code's place moved 9 solution energies by 0.01 eV on average (0.3% of their size, and 0.03 eV at most).", "host": {"name": "Ta₂C", "structure": "anti-CdI₂ type", "space_group": "P-3m1 (164)", "r²SCAN lattice constants, Å": [3.11, 3.11, 4.942], "r²SCAN bulk modulus, GPa": 270, "supercell": "108 sites, at least 11.85 Å from their images", "formation energy, eV per atom": {"r²SCAN": -0.73, "PBEsol": -0.67, "RPBE": -0.66, "optB86b-vdW": -0.66}, "r²SCAN mean Bader charges, e": {"Ta": 1.0, "C": -2.01}, "r²SCAN chemical potentials, in eV from the pure elements'": {"Ta-rich": {"Ta": 0.0, "C": -2.19}, "C-rich": {"Ta": -1.1, "C": 0.0}}}, "sites": {"on the Ta site": {"solution energy, eV": {"against pure Ta": {"r²SCAN": 2.73, "PBEsol": 2.72, "RPBE": 2.69, "optB86b-vdW": 2.7}, "Ta-rich": {"r²SCAN": 2.73, "PBEsol": 2.72, "RPBE": 2.69, "optB86b-vdW": 2.7}, "C-rich": {"r²SCAN": 1.63, "PBEsol": 1.72, "RPBE": 1.7, "optB86b-vdW": 1.7}}, "agreement": "r²SCAN, PBEsol, RPBE and optB86b-vdW put its value against pure Ta from 2.69 to 2.73 eV, a spread of 1% of r²SCAN's value.", "in r²SCAN": {"guest's nearest atoms' distances, Å": {"C": [2.45, 2.45, 2.45], "Ta": [2.79, 2.79, 2.79, 3.08, 3.08, 3.08, 3.08, 3.08, 3.08]}, "guest's Bader charge, e": 0.1, "guest's Bader volume, Å³": 14.7, "guest's moment, μB": 0.0, "relaxation volume, Å³": -1.1, "those distances in the perfect crystal, Å": {"C": [2.19, 2.19, 2.19]}, "guest's distance from the site, Å": 0.33, "largest move of a host atom, Å": 0.06, "strain energy of the fixed cell, eV": 0.0, "atoms around the guest (x y z from it, Å)": "C 1.58 -0.92 1.63; C 0.00 1.83 1.63; C -1.59 -0.92 1.63; Ta 1.57 0.91 -2.12; Ta 0.00 -1.82 -2.12; Ta -1.58 0.91 -2.12; Ta 3.06 -0.01 0.35; Ta 1.52 2.66 0.35; Ta 1.54 -2.65 0.35; Ta -1.54 -2.65 0.35; Ta -1.52 2.66 0.35; Ta -3.06 -0.01 0.35; Ta 1.53 0.88 2.83; Ta 0.00 -1.76 2.83; Ta -1.53 0.88 2.83"}}, "on the C site": {"solution energy, eV": {"against pure C": {"r²SCAN": 5.71, "PBEsol": 5.58, "RPBE": 5.66, "optB86b-vdW": 5.57}, "Ta-rich": {"r²SCAN": 3.51, "PBEsol": 3.58, "RPBE": 3.68, "optB86b-vdW": 3.58}, "C-rich": {"r²SCAN": 5.71, "PBEsol": 5.58, "RPBE": 5.66, "optB86b-vdW": 5.57}}, "agreement": "r²SCAN, PBEsol, RPBE and optB86b-vdW put its value against pure C from 5.57 to 5.71 eV, a spread of 2% of r²SCAN's value.", "in r²SCAN": {"guest's nearest atoms' distances, Å": {"Ta": [2.38, 2.38, 2.38, 2.38, 2.38, 2.38]}, "guest's Bader charge, e": -1.11, "guest's Bader volume, Å³": 15.0, "guest's moment, μB": 0.0, "relaxation volume, Å³": 12.6, "those distances in the perfect crystal, Å": {"Ta": [2.19, 2.19, 2.19, 2.19, 2.19, 2.19]}, "guest's distance from the site, Å": 0.0, "largest move of a host atom, Å": 0.19, "strain energy of the fixed cell, eV": 0.09, "atoms around the guest (x y z from it, Å)": "Ta 0.00 1.95 1.36; Ta -1.69 -0.98 1.36; Ta 1.69 0.98 -1.36; Ta 1.69 -0.98 1.36; Ta 0.00 -1.95 -1.36; Ta -1.69 0.98 -1.36; C 3.13 0.00 0.00; C 1.57 -2.71 0.00; C -1.57 -2.71 0.00; C 1.57 2.71 0.00; C -3.13 0.00 0.00; C -1.57 2.71 0.00"}}, "added, as an interstitial": {"solution energy, eV": {"r²SCAN": 5.03, "PBEsol": 4.48, "RPBE": 4.89, "optB86b-vdW": 4.57}, "agreement": "r²SCAN, PBEsol, RPBE and optB86b-vdW put it from 4.48 to 5.03 eV, a spread of 11% of r²SCAN's value.", "in r²SCAN": {"form": "The guest is on a site of C, 0.11 Å from its centre. An atom of C (2.5 Å from the guest) lies off the sites, 2.2 Å from an atom of Ta.", "guest's nearest atoms' distances, Å": {"Ta": [2.37, 2.37, 2.37, 2.41, 2.41, 2.41], "C": [2.49]}, "guest's Bader charge, e": -0.83, "guest's Bader volume, Å³": 14.0, "guest's moment, μB": 0.0, "relaxation volume, Å³": 14.9, "atoms around the guest (x y z from it, Å)": "Ta 1.74 1.00 -1.26; Ta -1.74 1.00 -1.26; Ta 0.00 -2.00 -1.26; Ta 0.00 1.93 1.45; Ta -1.67 -0.97 1.45; Ta 1.67 -0.97 1.45; C 0.00 0.00 2.49; C 3.15 0.00 0.10; C 1.57 2.73 0.10; C 1.57 -2.73 0.10; C -1.57 2.73 0.10; C -3.15 0.00 0.10; C -1.57 -2.73 0.10", "strain energy of the fixed cell, eV": 0.13}}}, "compared": {"Ta-rich": {"lowest of these sites": {"r²SCAN": "Ta site", "PBEsol": "Ta site", "RPBE": "Ta site", "optB86b-vdW": "Ta site"}, "each route's highest saddle over the guest on its lowest site, eV": {"as an interstitial": {"r²SCAN": 5.78, "PBEsol": 5.43, "RPBE": 5.55, "optB86b-vdW": 5.48}, "by Ta vacancies": {"r²SCAN": 8.35, "PBEsol": 8.53, "RPBE": 7.93, "optB86b-vdW": 8.22}}, "lowest of these routes": {"r²SCAN": "as an interstitial", "PBEsol": "as an interstitial", "RPBE": "as an interstitial", "optB86b-vdW": "as an interstitial"}}, "C-rich": {"lowest of these sites": {"r²SCAN": "Ta site", "PBEsol": "Ta site", "RPBE": "Ta site", "optB86b-vdW": "Ta site"}, "each route's highest saddle over the guest on its lowest site, eV": {"as an interstitial": {"r²SCAN": 6.88, "PBEsol": 6.43, "RPBE": 6.54, "optB86b-vdW": 6.48}, "by Ta vacancies": {"r²SCAN": 7.26, "PBEsol": 7.53, "RPBE": 6.94, "optB86b-vdW": 7.22}}, "lowest of these routes": {"r²SCAN": "as an interstitial", "PBEsol": "as an interstitial", "RPBE": "as an interstitial", "optB86b-vdW": "as an interstitial"}}}, "run_times": ["r²SCAN relaxation of the perfect supercell, in our DFT code (108 atoms): 64 s on 16 vCPUs (AMD EPYC).", "r²SCAN single points at the full cutoff, on the fine mesh with a search for lower electronic states, and on the coarse mesh, in our DFT code (108 atoms): 641 s on 16 vCPUs (AMD EPYC).", "single points in PBEsol, RPBE, optB86b-vdW, in our DFT code (108 atoms): 114 s on 8 vCPUs (AMD EPYC).", "relaxations of a reference crystal or molecule in each functional, in our DFT code, 8 runs (1 to 8 atoms): 4 to 217 s each on 8 vCPUs (AMD EPYC, Intel Xeon).", "a search for single sites' forms with the learned potential PET-OMat-S 1.0, which only proposes structures, 2 runs (108 atoms): 69 to 75 s each on 4 vCPUs (AMD EPYC).", "r²SCAN relaxations of one site, in our DFT code, 2 runs (108 atoms): 90 to 105 s each on 8 vCPUs (AMD EPYC 9755).", "r²SCAN single points at the full cutoff, on the fine mesh with a search for lower electronic states, and on the coarse mesh, in our DFT code, 8 runs (108 to 109 atoms): 26 to 33 s each on one H100.", "single points in PBEsol, RPBE, optB86b-vdW, in our DFT code, 3 runs (108 to 109 atoms): 9 to 36 s each on one H100.", "a search for forms and paths with the learned potential PET-OMat-S 1.0, which only proposes structures (109 atoms): 919 s on 8 vCPUs (Intel Xeon).", "a stretch of the search for the lowest path, which is many r²SCAN relaxations and elastic bands, in our DFT code, 2 runs (109 atoms): 158 to 333 s each on one H100.", "a search for forms and paths with the learned potential PET-MAD-S 1.6, which only proposes structures (109 atoms): 4,062 s on 8 vCPUs (AMD EPYC)."]}